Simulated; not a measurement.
{"series": "The resistivity of Ru in place of an atom in conductors for wiring", "what_changes": "the conductor, and the site in a compound", "about": "These values are gathered from the members' own records, and the series may have further members that aren't given here. A pair of members is compared in the methods that have both. The methods disagree on it if two put it in opposite orders, each by more than any stated margin, and it's otherwise too close to tell if one is within that margin. Signs are counted likewise. A percentage is null where the mean size is within the margin. Agreement between methods doesn't show that they're right.", "quantities": [{"quantity": "the added resistivity in the dilute limit, in µΩ·cm per at.%, as a mean over directions", "methods_and_checks": ["The cold residual resistivity of a lone relaxed defect, by plane-wave PAW DFT, with no spin–orbit coupling. This method passed its lab check on elemental metals. The main method differed from the measured residual resistivities of 67 solutes and vacancies, in 12 elemental metals, by 30% on average, where our limit for passing is 35%. The 6 vacancies were off by a factor of 1.6 on average (5 too high), and the 12 solutes in cobalt by a factor of 1.6 on average (11 too low). The worst was a magnetic solute, too low by a factor of 4.9 in r²SCAN, but within a quarter in three other functionals. The main method differed from 6 less certain values, among them Ru's only two, by a factor of 2.3 on average. We found no measurement for Rh, Ir or a compound."], "members": [{"member": "Cu: Ru on the Cu site", "r²SCAN": 9.14, "PBEsol": 9.17, "RPBE": 9.22, "LAK": 9.18}, {"member": "Al3Sc: Ru on the Al site", "r²SCAN": 28.9, "PBEsol": 28.5, "RPBE": 27.7, "LAK": 29.3}, {"member": "Al3Sc: Ru on the Sc site", "r²SCAN": 30.9, "PBEsol": 30.8, "RPBE": 30.6, "LAK": 30.5}, {"member": "CoSi2: Ru on the Co site", "r²SCAN": 6.05, "PBEsol": 5.72, "RPBE": 5.68, "LAK": 6.36}, {"member": "CoSi2: Ru on the Si site", "r²SCAN": 22.8, "PBEsol": 22.8, "RPBE": 23.0, "LAK": 22.7}, {"member": "CuAl2: Ru on the Al site", "note": "In r²SCAN it lies 0.4 eV above two separate defects, Ru on the Cu site and Cu on the Al site, so it's probably only metastable against parting into those.", "r²SCAN": 17.3, "PBEsol": 16.1, "RPBE": 15.4, "LAK": 17.8}, {"member": "CuAl2: Ru on the Cu site", "r²SCAN": 7.89, "PBEsol": 7.28, "RPBE": 6.97, "LAK": 8.05}, {"member": "Ir: Ru on the Ir site", "note": "Spin–orbit coupling, which these values lack, raises the small cell's by 55%.", "r²SCAN": 0.152, "PBEsol": 0.142, "RPBE": 0.148, "LAK": 0.155}, {"member": "Mo: Ru on the Mo site", "r²SCAN": 2.43, "PBEsol": 2.35, "RPBE": 2.47, "LAK": 2.6}, {"member": "NiAl: Ru on the Al site", "note": "In r²SCAN it lies 0.9 eV above two separate defects, Ru on the Ni site and Ni on the Al site, so it's probably only metastable against parting into those.", "r²SCAN": 12.9, "PBEsol": 13.1, "RPBE": 13.2, "LAK": 12.8}, {"member": "NiAl: Ru on the Ni site", "r²SCAN": 5.93, "PBEsol": 5.81, "RPBE": 5.82, "LAK": 6.08}, {"member": "NiSi: Ru on the Ni site", "r²SCAN": 9.82, "PBEsol": 9.51, "RPBE": 9.68, "LAK": 10.2}, {"member": "NiSi: Ru on the Si site", "note": "In r²SCAN it lies 1.4 eV above two separate defects, Ru on the Ni site and Ni on the Si site, so it's probably only metastable against parting into those.", "r²SCAN": 26.6, "PBEsol": 27.0, "RPBE": 27.5, "LAK": 26.2}, {"member": "Rh: Ru on the Rh site", "r²SCAN": 0.478, "PBEsol": 0.442, "RPBE": 0.466, "LAK": 0.542}, {"member": "Ta: Ru on the Ta site", "r²SCAN": 1.86, "PBEsol": 1.75, "RPBE": 1.87, "LAK": 2.15}, {"member": "TiSi2: Ru on the Si site", "r²SCAN": 30.9, "PBEsol": 31.0, "RPBE": 31.3, "LAK": 30.4}, {"member": "TiSi2: Ru on the Ti site", "r²SCAN": 23.8, "PBEsol": 22.9, "RPBE": 23.5, "LAK": 24.4}, {"member": "Al3Ti: Ru on the Al site 2b", "note": "In r²SCAN it lies 0.6 eV above two separate defects, Ru on the Ti site and Ti on the Al site 2b, so it's probably only metastable against parting into those.", "r²SCAN": 31.9, "PBEsol": 31.8, "RPBE": 32.5, "LAK": 31.9}, {"member": "Al3Ti: Ru on the Al site 4d", "r²SCAN": 45.9, "PBEsol": 46.1, "RPBE": 46.4, "LAK": 45.6}, {"member": "Al3Ti: Ru on the Ti site", "r²SCAN": 33.3, "PBEsol": 33.2, "RPBE": 33.7, "LAK": 33.6}, {"member": "Al3Zr: Ru on the Al site 4c", "r²SCAN": 49.2, "PBEsol": 49.1, "RPBE": 49.2, "LAK": 48.8}, {"member": "Al3Zr: Ru on the Al site 4d", "r²SCAN": 63.6, "PBEsol": 62.6, "RPBE": 62.2, "LAK": 62.7}, {"member": "Al3Zr: Ru on the Al site 4e", "r²SCAN": 69.8, "PBEsol": 69.6, "RPBE": 70.6, "LAK": 69.0}, {"member": "Al3Zr: Ru on the Zr site", "r²SCAN": 62.3, "PBEsol": 61.8, "RPBE": 62.7, "LAK": 61.5}, {"member": "Al: Ru on the Al site", "r²SCAN": 5.93, "PBEsol": 5.62, "RPBE": 5.55, "LAK": 6.11}, {"member": "Co: Ru on the Co site"}, {"member": "CoAl: Ru on the Al site"}, {"member": "CoAl: Ru on the Co site"}, {"member": "CuAl: Ru on the Al site 2d", "note": "In r²SCAN it lies 1.4 eV above two separate defects, Ru on the Cu site 4i (number 2) and Cu on the Al site 2d, so it's probably only metastable against parting into those.", "r²SCAN": 24.5, "PBEsol": 23.0, "RPBE": 22.3, "LAK": 24.7}, {"member": "CuAl: Ru on the Al site 4i (number 1)", "note": "In r²SCAN it lies 1.4 eV above two separate defects, Ru on the Cu site 4i (number 2) and Cu on the Al site 4i (number 1), so it's probably only metastable against parting into those.", "r²SCAN": 26.0, "PBEsol": 24.4, "RPBE": 23.7, "LAK": 26.2}, {"member": "CuAl: Ru on the Al site 4i (number 2)", "note": "In r²SCAN it lies 1.9 eV above two separate defects, Ru on the Cu site 4i (number 2) and Cu on the Al site 4i (number 2), so it's probably only metastable against parting into those.", "r²SCAN": 31.8, "PBEsol": 30.0, "RPBE": 28.6, "LAK": 31.8}, {"member": "CuAl: Ru on the Cu site 2a", "r²SCAN": 11.6, "PBEsol": 11.0, "RPBE": 10.9, "LAK": 11.7}, {"member": "CuAl: Ru on the Cu site 4i (number 1)", "r²SCAN": 13.0, "PBEsol": 12.1, "RPBE": 11.7, "LAK": 13.2}, {"member": "CuAl: Ru on the Cu site 4i (number 2)", "r²SCAN": 13.2, "PBEsol": 12.2, "RPBE": 11.7, "LAK": 13.1}, {"member": "IrAl: Ru on the Al site", "note": "The small cell's value is 27% higher, so the large one's may not have converged. Spin–orbit coupling, which these values lack, raises the small cell's by 41%. In r²SCAN it lies 0.4 eV above two separate defects, Ru on the Ir site and Ir on the Al site, so it's probably only metastable against parting into those. In RPBE the program warns that the defect's disturbance fills the supercell.", "r²SCAN": 32.1, "PBEsol": 35.3, "RPBE": 35.9, "LAK": 31.3}, {"member": "IrAl: Ru on the Ir site", "note": "The small cell's value is 30% higher, so the large one's may not have converged. Spin–orbit coupling, which these values lack, raises the small cell's by 57%.", "r²SCAN": 0.878, "PBEsol": 0.798, "RPBE": 0.768, "LAK": 1.04}, {"member": "Mo3Al: Ru on the Al site", "r²SCAN": 60.5, "PBEsol": 63.9, "RPBE": 60.6, "LAK": 54.5}, {"member": "Mo3Al: Ru on the Mo site", "r²SCAN": 13.9, "PBEsol": 12.6, "RPBE": 13.7, "LAK": 15.7}, {"member": "Nb: Ru on the Nb site", "r²SCAN": 1.5, "PBEsol": 1.45, "RPBE": 1.5, "LAK": 1.6}, {"member": "Ni2Al3: Ru on the Al site 1a", "note": "In r²SCAN it's only metastable, since the same atoms are 0.83 eV lower as a pair: Ru in a hole 2.4 Å from a vacancy on the Al site 1a. It has a moment only in r²SCAN and RPBE, and r²SCAN tends to overstate metals' moments.", "r²SCAN": 37.9, "PBEsol": 55.4, "RPBE": 36.7}, {"member": "Ni2Al3: Ru on the Al site 2d", "note": "In r²SCAN it's only metastable, since the same atoms are 0.16 eV lower as a pair: Ru in a hole 2.4 Å from a vacancy on the Al site 2d.", "r²SCAN": 60.4, "PBEsol": 54.1, "RPBE": 55.0, "LAK": 63.0}, {"member": "Ni2Al3: Ru on the Ni site", "r²SCAN": 9.12, "PBEsol": 8.82, "RPBE": 8.78, "LAK": 9.17}, {"member": "Ni3Al: Ru on the Al site"}, {"member": "Ni3Al: Ru on the Ni site"}, {"member": "RhAl: Ru on the Al site", "note": "Its final runs have a smearing of 0.03 eV, in place of our usual 0.1, unless this note says otherwise. In RPBE its runs keep a smearing of 0.1 eV, since with 0.03 the run on the densest mesh didn't converge, or left the magnetic state that it began in, so the value may depend on the smearing, even by half or more. In r²SCAN it lies 0.7 eV above two separate defects, Ru on the Rh site and Rh on the Al site, so it's probably only metastable against parting into those. It has a moment only in r²SCAN and RPBE, and r²SCAN tends to overstate metals' moments.", "r²SCAN": 20.6, "PBEsol": 24.8, "RPBE": 33.9}, {"member": "RhAl: Ru on the Rh site", "note": "Its final runs have a smearing of 0.03 eV, in place of our usual 0.1, unless this note says otherwise.", "r²SCAN": 1.05, "PBEsol": 1.01, "RPBE": 1.05, "LAK": 1.11}, {"member": "TiAl: Ru on the Al site"}, {"member": "TiAl: Ru on the Ti site"}, {"member": "W: Ru on the W site", "r²SCAN": 4.74, "PBEsol": 4.73, "RPBE": 5.3, "LAK": 6.14}, {"member": "Ag: Ru on the Ag site", "note": "It has a moment only in r²SCAN and RPBE, and r²SCAN tends to overstate metals' moments.", "r²SCAN": 5.68, "PBEsol": 8.57, "RPBE": 9.07}, {"member": "Au: Ru on the Au site", "note": "It has a moment only in r²SCAN, and r²SCAN tends to overstate metals' moments.", "r²SCAN": 5.88, "PBEsol": 8.39, "RPBE": 8.6}, {"member": "Ni: Ru on the Ni site"}, {"member": "Pd: Ru on the Pd site"}, {"member": "Pt: Ru on the Pt site"}, {"member": "V: Ru on the V site"}]}]}